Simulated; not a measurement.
{"material": "amorphous Lu₁O₁.₂₉N₀.₁₄ on GaN", "family": "amorphous insulators on GaN and silicon carbide", "design": {"channel": "GaN", "host": "Lu", "guest": null, "share": 0.3, "nitrogen": 0.1}, "what": "one cell of amorphous Lu₁O₁.₂₉N₀.₁₄", "formula": "Lu42N6O54", "method": "Quenched from the melt with the learned potential PET-MAD, which also gave the vibrations, and relaxed with its cell in r²SCAN (our DFT code). The gap with vibrations is from one snapshot, so its difference from the gap at rest is noisy. A gap is at Γ. It passes over one filled level for every 20 anions, and up to as many empty ones that are spread over fewer than ten atoms. The optical permittivity is from r²SCAN in VASP.", "check_against_measurements": {"summary": "Barriers for holes were compared with 18 photoemission values from three groups, mostly of simple oxides on GaN. A change of insulator within one group's values was 0.63 eV off, against 1.03 eV for predicting no change, but among the metal oxides alone it was hardly better than predicting no change. Barriers for electrons failed the same check (1.6 eV off, no better than no change), and oxynitrides, the interface's own dipole and the other properties are unchecked.", "properties": {"barrier for holes": {"bar": "missed, with an error in a change of 0.63 eV, where 0.5 was allowed and predicting no change gives 1.03", "least_change_taken_as_resolved": "0.65 eV"}}, "failed": {"barrier for electrons": "an error in a change of 1.63 eV, against a bar of 0.50 and 1.60 for predicting no change"}}, "known_limit": "Against 12 measured cases on GaN and SiC, ten of this method's conduction edges were within about 0.8 eV, as often high as low. MgO's was about 3 eV too low, and that of an oxide of Al and Ti 1.5 eV too high. So a change in the barrier for electrons between insulators was no better than predicting none.", "caveats": ["By our own rule, a cell is partly crystallised if its cations' strongest Bragg peak is over half a perfect crystal's. Glassy ones have 0.15 to 0.4 of it, and some lie between.", "The hybrid's gaps of these glasses can miss those of real films by about 2 eV either way. Silica's is 9.9 eV against a measured 8.9 (Afanas'ev and Stesmans, 2000), and MgO's barriers on GaN are 2.3 eV for holes and 0.1 for electrons, against a measured 1.2 and 2.8 (Supardan and colleagues, 2019)."], "quench_ps": 14.1, "partly_crystallised": true, "density_g_cm3": 9.147, "optical_permittivity_zz": 3.873, "gap_ev": {"r2scan": 2.65, "hse06": 3.508, "dielectric_dependent_pbe0": 4.293, "dielectric_dependent_pbe0_with_vibrations": 4.068}, "cations": {"Lu": {"anions_around": 5.738, "median_bond_angstrom": 2.222}}, "largest_force_left_ev_angstrom": 0.05, "structure_from_learned_potential": {"lattice_angstrom": [[11.453, 0.0, 0.0], [0.0, 11.453, 0.0], [0.0, 0.0, 11.453]], "sites_fractional": [["O", 0.8318, 0.8913, 0.8094], ["Lu", 0.3803, 0.096, 0.4294], ["Lu", 0.5089, 0.159, 0.9401], ["O", 0.9757, 0.2843, 0.2976], ["Lu", 0.4855, 0.878, 0.9406], ["O", 0.9903, 0.1444, 0.5659], ["O", 0.6152, 0.7371, 0.8964], ["Lu", 0.6286, 0.2794, 0.4135], ["O", 0.6914, 0.3685, 0.5605], ["O", 0.3149, 0.6792, 0.3584], ["Lu", 0.2152, 0.6807, 0.5319], ["O", 0.2031, 0.3287, 0.6421], ["O", 0.7127, 0.5413, 0.0347], ["O", 0.2055, 0.186, 0.8278], ["Lu", 0.4062, 0.8844, 0.6154], ["Lu", 0.9669, 0.6464, 0.1288], ["O", 0.3741, 0.0332, 0.9821], ["N", 0.6547, 0.1762, 0.0601], ["Lu", 0.8174, 0.2309, 0.1643], ["O", 0.1162, 0.036, 0.0027], ["O", 0.0925, 0.7867, 0.4481], ["Lu", 0.3872, 0.3223, 0.2055], ["O", 0.9559, 0.5958, 0.9471], ["Lu", 0.0309, 0.2048, 0.9173], ["N", 0.356, 0.0684, 0.6248], ["O", 0.6214, 0.6067, 0.6594], ["O", 0.8744, 0.067, 0.0972], ["O", 0.6254, 0.8925, 0.33], ["O", 0.2375, 0.2571, 0.1026], ["O", 0.5918, 0.9006, 0.6091], ["Lu", 0.854, 0.2712, 0.6751], ["Lu", 0.573, 0.4055, 0.7233], ["Lu", 0.9719, 0.7547, 0.8563], ["N", 0.1225, 0.024, 0.2616], ["O", 0.5552, 0.1205, 0.4829], ["O", 0.243, 0.4009, 0.2941], ["O", 0.3793, 0.6918, 0.9581], ["Lu", 0.2229, 0.9833, 0.8553], ["O", 0.463, 0.4553, 0.86], ["Lu", 0.7378, 0.7449, 0.3786], ["Lu", 0.1789, 0.1408, 0.6413], ["O", 0.0943, 0.6765, 0.6805], ["O", 0.4251, 0.4317, 0.6039], ["O", 0.2198, 0.5034, 0.8084], ["O", 0.164, 0.5129, 0.4915], ["Lu", 0.0849, 0.4659, 0.6847], ["Lu", 0.4652, 0.7817, 0.2871], ["O", 0.7545, 0.4079, 0.7776], ["Lu", 0.5534, 0.0957, 0.6765], ["Lu", 0.0922, 0.369, 0.1565], ["Lu", 0.9088, 0.0113, 0.6841], ["O", 0.3623, 0.9078, 0.4207], ["Lu", 0.3163, 0.3501, 0.7896], ["Lu", 0.2006, 0.8662, 0.3192], ["N", 0.9463, 0.3219, 0.0464], ["Lu", 0.6878, 0.79, 0.7355], ["O", 0.7255, 0.1338, 0.3207], ["O", 0.1636, 0.5581, 0.1142], ["Lu", 0.4876, 0.5933, 0.5387], ["Lu", 0.9543, 0.7425, 0.5601], ["O", 0.4977, 0.2448, 0.7742], ["N", 0.5875, 0.0177, 0.8483], ["O", 0.4248, 0.1216, 0.2297], ["O", 0.5843, 0.6421, 0.3803], ["Lu", 0.0074, 0.9474, 0.1198], ["Lu", 0.7861, 0.5298, 0.6293], ["O", 0.796, 0.6775, 0.2214], ["O", 0.884, 0.134, 0.8237], ["Lu", 0.518, 0.5721, 0.9854], ["O", 0.1528, 0.7918, 0.9137], ["Lu", 0.0527, 0.1469, 0.3863], ["Lu", 0.8978, 0.4357, 0.3864], ["Lu", 0.6432, 0.5315, 0.2129], ["Lu", 0.2357, 0.7249, 0.0668], ["Lu", 0.7011, 0.0065, 0.4685], ["Lu", 0.1781, 0.5677, 0.3012], ["O", 0.5549, 0.6948, 0.1449], ["O", 0.2176, 0.1924, 0.45], ["O", 0.3586, 0.8666, 0.7986], ["Lu", 0.7558, 0.0337, 0.9464], ["Lu", 0.8566, 0.4436, 0.9327], ["O", 0.9307, 0.4152, 0.5721], ["O", 0.9852, 0.3522, 0.7982], ["Lu", 0.6031, 0.0509, 0.1976], ["O", 0.8488, 0.6183, 0.4698], ["N", 0.3675, 0.699, 0.6273], ["O", 0.0012, 0.5206, 0.2663], ["O", 0.8322, 0.8743, 0.5169], ["Lu", 0.7171, 0.7508, 0.0577], ["O", 0.7389, 0.3881, 0.2947], ["O", 0.4499, 0.3147, 0.3818], ["O", 0.8525, 0.6822, 0.7137], ["O", 0.3291, 0.8552, 0.1701], ["Lu", 0.2791, 0.6826, 0.7988], ["O", 0.6398, 0.9193, 0.0689], ["O", 0.7488, 0.1134, 0.6207], ["Lu", 0.2631, 0.0744, 0.1286], ["Lu", 0.2899, 0.3674, 0.4805], ["O", 0.4919, 0.4555, 0.137], ["O", 0.9015, 0.8084, 0.0318], ["O", 0.0917, 0.7738, 0.1888], ["O", 0.0887, 0.9786, 0.7222]]}, "structure_after_r2scan": {"lattice_angstrom": [[11.316, 0.016, 0.23], [0.016, 11.529, -0.035], [0.23, -0.035, 11.55]], "sites_fractional": [["O", 0.8341, 0.8905, 0.8093], ["Lu", 0.3793, 0.0853, 0.4361], ["Lu", 0.5116, 0.1558, 0.9442], ["O", 0.9766, 0.2872, 0.2976], ["Lu", 0.4842, 0.8749, 0.9465], ["O", 0.9925, 0.1457, 0.5673], ["O", 0.6197, 0.7371, 0.8983], ["Lu", 0.6295, 0.281, 0.4147], ["O", 0.6923, 0.3794, 0.5529], ["O", 0.3048, 0.6852, 0.3446], ["Lu", 0.2182, 0.6868, 0.5288], ["O", 0.2027, 0.3285, 0.6427], ["O", 0.7122, 0.5414, 0.0331], ["O", 0.201, 0.1861, 0.829], ["Lu", 0.4082, 0.8781, 0.6148], ["Lu", 0.9678, 0.6472, 0.1289], ["O", 0.3746, 0.0325, 0.982], ["N", 0.6542, 0.1714, 0.0656], ["Lu", 0.8158, 0.2331, 0.1609], ["O", 0.1237, 0.0325, 0.0043], ["O", 0.0895, 0.7887, 0.4486], ["Lu", 0.3902, 0.3207, 0.2067], ["O", 0.9554, 0.6001, 0.9474], ["Lu", 0.0206, 0.1961, 0.9234], ["N", 0.3524, 0.0606, 0.6285], ["O", 0.6225, 0.6137, 0.6597], ["O", 0.8911, 0.0841, 0.0704], ["O", 0.6268, 0.8902, 0.3348], ["O", 0.2417, 0.257, 0.1046], ["O", 0.5929, 0.9033, 0.6093], ["Lu", 0.8598, 0.2705, 0.6757], ["Lu", 0.5728, 0.3956, 0.7246], ["Lu", 0.9754, 0.7559, 0.8542], ["N", 0.1146, 0.0259, 0.2621], ["O", 0.5533, 0.1229, 0.4836], ["O", 0.2405, 0.3979, 0.2959], ["O", 0.3819, 0.6915, 0.9561], ["Lu", 0.2288, 0.9854, 0.8512], ["O", 0.46, 0.4585, 0.8563], ["Lu", 0.7335, 0.7392, 0.3802], ["Lu", 0.1761, 0.1412, 0.6452], ["O", 0.0941, 0.68, 0.6815], ["O", 0.4269, 0.4213, 0.6097], ["O", 0.217, 0.5039, 0.8067], ["O", 0.1722, 0.5164, 0.4953], ["Lu", 0.086, 0.4687, 0.6835], ["Lu", 0.4626, 0.7803, 0.2864], ["O", 0.7532, 0.4071, 0.7777], ["Lu", 0.5517, 0.0903, 0.6803], ["Lu", 0.0925, 0.371, 0.1545], ["Lu", 0.9068, 0.0096, 0.6801], ["O", 0.3568, 0.9023, 0.4218], ["Lu", 0.3121, 0.3489, 0.7893], ["Lu", 0.1942, 0.8666, 0.3164], ["N", 0.9465, 0.3299, 0.0466], ["Lu", 0.6884, 0.7921, 0.7357], ["O", 0.7301, 0.1305, 0.3168], ["O", 0.1627, 0.5605, 0.1159], ["Lu", 0.4946, 0.5815, 0.5425], ["Lu", 0.9506, 0.7409, 0.5601], ["O", 0.4948, 0.2401, 0.7797], ["N", 0.5916, 0.0152, 0.8501], ["O", 0.4214, 0.1223, 0.2371], ["O", 0.5788, 0.639, 0.378], ["Lu", 0.0056, 0.9509, 0.1185], ["Lu", 0.787, 0.5307, 0.6344], ["O", 0.7912, 0.6753, 0.2203], ["O", 0.879, 0.1348, 0.8189], ["Lu", 0.5208, 0.5699, 0.9815], ["O", 0.1558, 0.7891, 0.9135], ["Lu", 0.0571, 0.1547, 0.3877], ["Lu", 0.8897, 0.4349, 0.3877], ["Lu", 0.637, 0.5283, 0.2111], ["Lu", 0.2364, 0.7273, 0.0678], ["Lu", 0.7036, 0.0074, 0.4671], ["Lu", 0.175, 0.5643, 0.3036], ["O", 0.5496, 0.6908, 0.1441], ["O", 0.2244, 0.1929, 0.4511], ["O", 0.3669, 0.8629, 0.7983], ["Lu", 0.7595, 0.0273, 0.9438], ["Lu", 0.8597, 0.4467, 0.9302], ["O", 0.9344, 0.4157, 0.5707], ["O", 0.9852, 0.3499, 0.7972], ["Lu", 0.6006, 0.0506, 0.2005], ["O", 0.8454, 0.6185, 0.4715], ["N", 0.3704, 0.693, 0.6224], ["O", 0.9951, 0.5235, 0.2691], ["O", 0.8332, 0.8779, 0.5264], ["Lu", 0.7166, 0.7489, 0.0581], ["O", 0.7366, 0.3868, 0.2895], ["O", 0.4608, 0.3384, 0.3761], ["O", 0.8531, 0.681, 0.7177], ["O", 0.332, 0.8595, 0.1666], ["Lu", 0.2824, 0.6787, 0.7988], ["O", 0.6376, 0.9173, 0.072], ["O", 0.7473, 0.117, 0.6181], ["Lu", 0.2631, 0.0751, 0.1312], ["Lu", 0.2934, 0.3681, 0.4806], ["O", 0.4904, 0.4528, 0.1297], ["O", 0.8999, 0.8136, 0.0338], ["O", 0.0857, 0.7792, 0.1876], ["O", 0.0868, 0.9828, 0.727]]}, "run_times": ["r²SCAN and HSE06 on the channel's crystal in our DFT code (4 atoms): 11 s on 16 vCPUs (Intel Xeon).", "melt, quench and vibrations of the glass with PET-MAD, 6 runs (102 atoms): 1,807 to 3,813 s each on 4 vCPUs (AMD EPYC).", "r²SCAN relaxation of the glass in our DFT code, 6 runs (102 atoms): 217 to 695 s each on 16 vCPUs (AMD EPYC).", "levels of the glass in our DFT code, once with HSE06 and twice with dielectric-dependent PBE0, 6 runs (102 atoms): 584 to 1,230 s each on 16 vCPUs (AMD EPYC, Intel Xeon).", "melt and quench of the insulator on the channel with PET-MAD, 10 runs (281 atoms): 1,352 to 1,628 s each on 16 vCPUs (AMD EPYC).", "r²SCAN relaxation of the stack in our DFT code, 10 runs (371 atoms): 505 to 1,163 s each on 16 vCPUs (AMD EPYC, Intel Xeon)."]}